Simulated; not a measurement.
{"formula": "LiPuZrSe4", "space_group": "Imma", "property": "orbital make-up of the electronic states", "method": {"name": "r²SCAN+rVV10, with Löwdin's projections of the states", "program": "our DFT code", "known_error": "In our tests on 61 crystals, our DFT code and VASP agreed within 0.05 eV on a centre and 1 point on a share nine times in ten, but another choice of orbitals often changes a share by 10 to 60% of itself, and typically moves a centre by 0.1 eV, or by 0.3 for an early metal's d and 0.7 for a metal's p."}, "notes": ["Our DFT code projects the states on free atoms' orbitals, made orthogonal by Löwdin's method, and our own script averages over energy, so counts and shares are approximate.", "A shell's centre is the mean energy of the middle 80% of its filled states, over all its element's atoms, and its marks are the means around their 10% and 90% points. Its count includes its share of the bonds, so a formally empty shell has one too.", "Energies are from the Fermi level, and states are counted down to −12 eV, or −17 for Pu 6d, Zr 4d and Se 4p. A shell may have gaps between its marks, so its centre is a mean and needn't be a level. Weight in a distant band can pull a mark far out, and the centre too.", "In reality the 5f states of Pu are much changed by spin–orbit coupling and by correlation, which are left out, so their figures are only a rough guide.", "Densities of states are of both spins, and are converged to about 5%, except beside narrow peaks and in dips. Those at the Fermi level are averaged over about 0.1 eV, so beside a steep edge they take in its tail.", "The rest of the states lies in shells that aren't named, such as most elements' outer s, or in no orbital, as between the atoms. Most metals' empty p shells aren't projected on, so their neighbours' counts and shares take in part of that weight.", "The d shell of Pu is wide enough to take in part of the neighbours' states, so its weight in the filled states and at the Fermi level can be too high.", "These states are calculated without spin–orbit coupling, which would split Se 4p.", "The remaining notes are on the crystal's structure and ground state.", "A partly filled 5f shell has several states in r²SCAN, and a calculation can end in one that is up to 0.1 eV per atom above the lowest, with another gap and another ranking of the magnetic orders.", "r²SCAN puts the filled 5f levels of plutonium too high and the empty ones too low, which can close a gap, and then makes its magnetic order unreliable.", "r²SCAN+rVV10 can give a metal moments that are too large, or that the real one lacks, and can choose the wrong order."], "caution": "Some of these results are doubtful; see the notes after them.", "structure": {"cell": {"a": 7.813, "b": 8.351, "c": 11.494}, "sites": [["Li", "4e", 0, 0.25, 0.6279], ["Pu", "4a", 0, 0, 0], ["Zr", "4c", 0.25, 0.25, 0.25], ["Se", "8h", 0, 0.0239, 0.2519], ["Se", "8i", 0.252, 0.25, 0.017]], "relaxed_in": "r²SCAN+rVV10", "starting_structure": "a calculated one from the Alexandria database"}, "values": {"filled_shells": {"Pu 6d": {"electrons_per_atom": 2.1, "centre_eV": null, "lower_mark_eV": null, "upper_mark_eV": -2.2}, "Pu 5f": {"electrons_per_atom": 5.3, "centre_eV": -0.96, "lower_mark_eV": -2.3, "upper_mark_eV": -0.2}, "Zr 4d": {"electrons_per_atom": 2.6, "centre_eV": null, "lower_mark_eV": null, "upper_mark_eV": -2.1}, "Se 4p": {"electrons_per_atom": 4.6, "centre_eV": -3.08, "lower_mark_eV": -4.4, "upper_mark_eV": -1.8}}, "states_at_the_fermi_level_per_eV_per_atom": 0.031, "mean_states_per_eV_per_atom_in_ranges_from_the_fermi_level": {"−1.5 to 0 eV": 0.5, "−0.3 to 0 eV": 0.48, "0 to 0.3 eV": 0.037, "0 to 1.5 eV": 0.58}, "shares_at_the_fermi_level_percent": {"Pu 5f": 87, "Zr 4d": 6, "Se 4p": 5, "Pu 6d": 2, "the rest": 1}, "states_at_the_fermi_level_per_eV_per_atom_of_its_element": {"Pu 6d": 0.003, "Pu 5f": 0.19, "Zr 4d": 0.013, "Se 4p": 0.003}}, "ground_state": {"method": "r²SCAN+rVV10", "program": "our DFT code", "energy_above_hull_meV_per_atom": 47, "magnetic_order": "ferromagnetic", "kind_of_order_is_decided_in_this_method": false}, "notes_on_the_results": {"notes": ["Part of Pu 6d lies far down, among the s bands, which pull its lower mark down to −13.2 eV, and can pull its centre too, which comes out at −5.07 eV, so neither is given as a value.", "Part of Zr 4d lies far down, among the s bands, which pull its lower mark down to −9.2 eV, and can pull its centre too, which comes out at −3.75 eV, so neither is given as a value.", "Averaged over about 0.1 eV, the curve that gives the ranges' means has 0.086 at its own Fermi level, so the figures at the Fermi level depend much on how the states are smeared and sampled.", "Within 1.5 eV of the Fermi level the density of states, per eV and atom and averaged over about 0.1 eV, is highest (1.01) at −1.25 eV. It stays above half of that from −1.38 to −0.98 eV. Within 1.5 eV of the Fermi level it is lowest (0.022) at +0.10 eV.", "The remaining notes are on the crystal's structure and ground state.", "The ground state's moments on plutonium are the spins alone, without the orbital moments that spin–orbit coupling brings. The real moments on plutonium, and their order, may be quite different, or they may vanish.", "The magnetic order is undecided, since the lowest states are too close to rank with confidence.", "The ground state's bands, in r²SCAN+rVV10, touch or overlap only slightly, and that functional can close a real gap."]}, "run_times": {"this_property": ["Our DFT code, r²SCAN+rVV10 single point with density of states (14 atoms, 6×6×6 k-mesh, 10×10×10 k-mesh for the density of states, spin-polarised): 2.8 min on 16 vCPUs (Intel Xeon)."]}}